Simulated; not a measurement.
{"formula": "Y2Co3Si5", "space_group": "C2/c", "property": "electric field gradients and quadrupole couplings", "method": {"name": "r²SCAN", "program": "dft", "known_error": "In our tests on 74 crystals, none a known magnet or with a U, 83 quadrupole couplings lay typically 10% from the measured ones, but small ones can be far off, and in four salts with nearly degenerate d orbitals Fe's Mössbauer splittings were mostly 1.6 to 3 times too large."}, "notes": ["The gradients are for atoms at rest. Vzz is the tensor's principal value of largest size. A coupling is the size of eQVzz/h, for the isotope's tabulated quadrupole moment Q (Stone, IAEA, INDC(NDS)-0833, 2021). A site's number counts its element's sites in the structure's order.", "The gradients are those of the magnetic state, whose order, uneven filling of the orbitals or slight distortion can give a site a gradient or an asymmetry that the structure's symmetry forbids. Where it makes a site's atoms differ, the largest is given. An NQR line leaves out the hyperfine field of that order, which would split it.", "The remaining notes are on the crystal's structure and ground state.", "r²SCAN can give a metal moments that are too large, or that the real one lacks, and can choose the wrong order."], "caution": "Some of these results are doubtful; see the notes after them.", "values": {"sites": {"Y": {"Vzz_1e21_V_per_m2": -1.72, "asymmetry": 0.32}, "Co1": {"Vzz_1e21_V_per_m2": -3.13, "asymmetry": 0.93, "Vzz_axis": "at 42° to its shortest bond (to Si)", "isotope": "59Co", "quadrupole_coupling_size_MHz": 31.7, "highest_NQR_line_MHz": 6.16}, "Co2": {"Vzz_1e21_V_per_m2": -4.32, "asymmetry": 0.65, "Vzz_axis": "at 86° to its shortest bond (to Si)", "isotope": "59Co", "quadrupole_coupling_size_MHz": 43.9, "highest_NQR_line_MHz": 8.99}, "Si1": {"Vzz_1e21_V_per_m2": -2.35, "asymmetry": 0.61}, "Si2": {"Vzz_1e21_V_per_m2": -2.9, "asymmetry": 0.08}, "Si3": {"Vzz_1e21_V_per_m2": 5.04, "asymmetry": 0.2}, "Si4": {"Vzz_1e21_V_per_m2": -3.88, "asymmetry": 0.19}}}, "structure": {"cell": {"a": 10.7, "b": 11.362, "c": 5.488, "beta": 118.67}, "sites": [["Y", "8f", 0.2344, 0.135, 0.2364], ["Co", "4e", 0, 0.5045, 0.25], ["Co", "8f", 0.0996, 0.1374, 0.6273], ["Si", "4e", 0, 0.0118, 0.25], ["Si", "4e", 0, 0.2676, 0.25], ["Si", "4e", 0, 0.7163, 0.25], ["Si", "8f", 0.1608, 0.4001, 0.1632]], "relaxed_in": "r²SCAN", "starting_structure": "a calculated one from the Materials Project"}, "ground_state": {"method": "r²SCAN", "program": "dft", "energy_above_hull_meV_per_atom": 0, "magnetic_order": "antiferromagnetic", "kind_of_order_is_decided_in_this_method": false}, "notes_on_the_results": {"notes": ["By Löwdin's projections, Co1's d orbitals hold 8.00 electrons, and dxy + dx²−y² − (dxz + dyz)/2 − dz² is −0.06, with z along the axis of Vzz; Co2's d orbitals hold 8.06 electrons, and dxy + dx²−y² − (dxz + dyz)/2 − dz² is −0.15, with z along the axis of Vzz. These counts move charge from anions to cations, so they compare only between sites with like neighbours, and to about 0.03 electron. A positive imbalance makes Vzz more positive, but uneven p orbitals, which aren't counted, often outweigh it.", "At Y, Si1, Si2, Si3 and Si4, a coarser mesh of k-points may change the gradient by up to a quarter, or by 0.04 × 10²¹ V/m² where it is small.", "Where the asymmetry is near 1, Vzz's sign and axis say little.", "The remaining notes are on the crystal's structure and ground state.", "The magnetic order is undecided, since the lowest states are too close to rank with confidence."]}, "run_times": {"this_property": ["r²SCAN single point with electric field gradients, 2 runs (40 atoms, spin-polarised): 1.8 min (96 k-points) and 3.3 min (168 k-points) on 16 vCPUs (AMD EPYC).", "r²SCAN single point (40 atoms, 180 k-points, spin-polarised): 4.5 min on 16 vCPUs (AMD EPYC).", "Together these used 2.6 vCPU-hours."]}}